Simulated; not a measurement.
{"property": "capture of carriers at a defect's level", "host": "Hf₀.₅Zr₀.₅O₂ in hafnia's polar orthorhombic form, with Hf and Zr in alternate (001) planes", "formula": "HfZrO4", "space_group": "Pc", "defect": "N on a site of O next to Sr on a site of Hf", "symbol": "N_O–Sr_Hf", "level": "(+1/0)", "lies_on": "site 2 of O's 4 kinds (2 Hf and 1 Zr at a mean 2.11 Å in the crystal)", "method": "Every value is calculated by DFT, and not measured, in our plane-wave PAW DFT code. Each is under its method's name: the screened hybrid HSE06; DD-r²SCAN, which is r²SCAN with a share of 1/ε∞ = 0.205 of unscreened exact exchange; the middle-range hybrid HISS; or plain r²SCAN, whose gap is too narrow. The cell has 144 sites, on r²SCAN's lattice, with one mean-value k-point and smooth cutoffs centred on 510 eV (HSE06 and HISS) and 540 eV (DD-r²SCAN and r²SCAN). Each charge's start came from a search of many sites, shapes and spins in r²SCAN and HSE06, on an earlier build. HSE06 relaxed those starts. To find two states that a downhill path joins, one charge's structure is then given the other charge and relaxed. Each method relaxed both states at those spins, and followed each along the line through the minima, with closed shells kept unpolarised. Lower electronic states were searched for at both minima's structures, and not at the other points. The points take a looser SCF tolerance than the default, which moved a test's energy by under 0.2 meV. Where the carrier leaves its orbital on the defect, the difference of the two curves is extended as a straight line. Levels have Kumagai and Oba's correction (Phys. Rev. B 89, 195205), and count from that method's own band edges. The ions beyond the cell are added, as a second vibration that a point charge displaces, to the relaxation energies, Huang–Rhys factors, light, barriers and cross-sections. Cross-sections follow Alkauskas, Yan and Van de Walle (Phys. Rev. B 90, 075202), on each method's anharmonic curves. All take HSE06's electron–phonon coupling with the bands within 26 meV of the edge, uncorrected for the cell's charge, and a point charge's Sommerfeld factor at HSE06's harmonic mean mass. That analysis is by our own code. There is no spin–orbit coupling, dispersion term, vibrational entropy or narrowing of the gap by vibrations.", "lab_check": {"result": "This kind missed most of the marks that were set before it was compared with measurements. Only its levels passed. The figures are HSE06's, mostly for Si, Ge and GaN, and no gate oxide or silicon nitride was checked.", "levels": "Passed in HSE06 and DD-r²SCAN, and missed in the other two. 55 of 57 were found, and missed by 0.13 eV on average (10% of the gap), and by up to 0.67. DD-r²SCAN's missed by 0.13, HISS's by 0.18 and r²SCAN's by 0.28. Differences within a host missed by 0.14 eV, which is 90% of their mean size, though those over 0.2 eV had the right sign in 93% of pairs. The only three in oxides (Ga₂O₃ and ZnO) were all about 0.4 eV too shallow (34 to 71% of their depth). HSE06's gaps of GaN and AlN are 8% too narrow, and the other hybrids' 5 to 16% too wide. Oxides' gaps may be further off.", "relaxation_energies": "Missed. 20 were too large by 0.17 eV on average (53% of the measured mean), as an offset and not a factor, and the other hybrids' were larger still. In GaN about 0.07 eV of that comes from how the measured ones are defined. Changes within a host were good to 28%, and those over 0.1 eV had the right sign in 96% of pairs. Ten phonon energies were 37% too low, largely as they leave out the ions beyond the cell.", "light": "Missed. All 16 energies were too low, by 0.45 eV on average (17%; DD-r²SCAN's missed by 12% and HISS's by 11%) and by up to 1.3 in ZnO, though changes over 0.2 eV within a host all had the right sign. Ten widths in GaN were within 11% on average, but their order was unreliable.", "cross_sections": "Missed badly. 30 of 44 got a value. The 16 that release under three times their relaxation energy were off by a median factor of 10, and by up to 10⁵. The other 14 were off by a median factor of about 6,000, and by up to 10¹⁰ or more, nearly all too low, as were all 7 at attractive centres.", "barriers": "Missed. The cross-sections' own had a value for only 11, which missed by 0.02 eV on average, or as much as their size. Of the 16 classical barriers on the curves, 8 were under 0.1 eV, and the rest were 0.12 to 2.3 eV. So a high barrier or a small cross-section here doesn't show that the real capture is slow."}, "known_error": "A random sample, of 69 levels of 25 defects, was repeated in HSE06 in a cell about twice as large, at one k-point. In gaps over 2 eV the levels moved by 0.3% of the gap on average, the relaxation energies by 1.5% of their mean and the barriers by 5% of theirs. In narrower gaps those were 1.3%, 7% and 27%, the last mostly in a few cases. Cross-sections typically moved under twofold, but at worst by over 10⁵ (in Ge). By the later, fuller set of those repeats, about one in nine distances between the minima, and one in seven Huang–Rhys factors, moved by 10% or more. Searching 26 crossings in all coordinates changed their barriers by about 20% of their mean, and lowered 5 by over 0.1 eV. In a small cell, VASP's HSE06 repeated 172 sums of the two relaxation energies to 0.3% of their mean in the wider gaps, and to 0.5% in the narrower. In one more it ended in another electronic state, and was 55% higher. A barrier that rests on an extended curve is rough. Searching 61 defects again, with three times the random moves, found a lower state at 7 of their 183 stable charges (4%).", "definitions": "Q is the mass-weighted distance along the straight line from the higher charge's minimum (x = 0) to the lower's (x = 1). A charge's relaxation energy is its energy at the other's structure above its own minimum. Its phonon energy is from the cell's curvature along Q about that minimum, and its Huang–Rhys factor counts the phonons in its relaxation. A barrier on the curves is the least classical energy at which the two states meet, with the carrier at its band's edge. Tunnelling or a crossing off the line can make a real activation energy far lower, and a repulsive centre's field adds to it. Marcus's is (released − λ)²/4λ, for the mean relaxation energy λ, where the two are within twofold. A capture is inverted if it releases more than the final charge's relaxation energy. Light's energies are vertical ones, between the level and that band's edge. They're given where they lie in the gap and both charges keep the carrier on the defect, and don't show that it glows. A width is at half height, for a Gaussian. It takes one vibration along the line for all those in the cell, and so is narrower than they would give wherever soft and stiff ones both take part. A cross-section is for direct capture by many phonons alone, into one final structure, and is the coefficient over √(3kT/m), with the density-of-states mass. It leaves out capture through excited or hydrogen-like states, other vibrations, Auger capture and light, so a real one can be far larger. The carrier is taken to be in its band, though many oxides trap holes by themselves. A host's atom between the sites, with an empty site beside it, has sometimes just swung aside by about 1 Å, with its bonds whole. A small v is a vacancy.", "notes_with_values_in_HSE06_unless_they_name_another_method": ["In this host HSE06 traps a hole with no defect, about 0.35 eV from its band's edge. So a defect binds one only by as much as its level is deeper than that.", "Some of these results are doubtful; see the notes after them."], "band_gap_eV": {"HSE06": 5.62, "DD-r²SCAN": 6.33, "HISS": 6.49, "r²SCAN": 4.47}, "level_above_valence_band_eV": {"HSE06": 4.76, "DD-r²SCAN": 5.13, "HISS": 5.47, "r²SCAN": 1.94}, "distance_between_the_minima_u½Å": {"HSE06": 3.17, "DD-r²SCAN": 3.15, "HISS": 3.22, "r²SCAN": 5.41}, "longest_move_of_an_atom_Å": {"HSE06": 0.21, "DD-r²SCAN": 0.21, "HISS": 0.22, "r²SCAN": 0.72}, "part_of_each_relaxation_energy_from_ions_beyond_the_cell_eV": 0.29, "states": [{"charge": 1, "net_spin_μB": 0, "structure_in_HSE06": "One N lies between the sites, with 2 O at 1.43 to 1.45 Å, 1 Zr at 2.18 Å, 1 Sr at 2.41 Å and 1 Hf at 2.55 Å. One Sr lies on a 7-fold site of Hf, with 7 O at 2.27 to 2.80 Å and 1 N at 2.41 Å. A 3-fold site of O is empty, 1.52 Å from the N and 1.88 Å from the Sr. Those two atoms are 2.41 Å apart.", "relaxation_energy_eV": {"HSE06": 1.3, "DD-r²SCAN": 1.35, "HISS": 1.43, "r²SCAN": 2.21}, "phonon_energy_meV": {"HSE06": 30, "DD-r²SCAN": 31, "HISS": 32, "r²SCAN": 46}, "Huang_Rhys_factor": {"HSE06": 37.0, "DD-r²SCAN": 38.0, "HISS": 40.0, "r²SCAN": 45.0}}, {"charge": 0, "net_spin_μB": 1, "structure_in_HSE06": "One N lies between the sites, with 2 O at 1.44 to 1.46 Å, 1 Zr at 2.18 Å, 1 Sr at 2.45 Å and 1 Hf at 2.47 Å. One Sr lies on a 7-fold site of Hf, with 7 O at 2.30 to 2.80 Å and 1 N at 2.45 Å. A 3-fold site of O is empty, 1.63 Å from the N and 1.83 Å from the Sr. Those two atoms are 2.45 Å apart.", "relaxation_is_a_rough_one_from_an_extended_curve_in": "HSE06, DD-r²SCAN, HISS and r²SCAN", "relaxation_energy_eV": {"HSE06": 1.08, "DD-r²SCAN": 1.17, "HISS": 1.25, "r²SCAN": 3.44}, "phonon_energy_meV": {"HSE06": 28, "DD-r²SCAN": 29, "HISS": 29, "r²SCAN": 34}, "Huang_Rhys_factor": {"HSE06": 32.0, "DD-r²SCAN": 34.0, "HISS": 36.0, "r²SCAN": 96.0}}], "electron_capture": {"reaction": "N_O–Sr_Hf(+1) + e⁻ → N_O–Sr_Hf(0)", "centre": "attractive", "energy_released_eV": {"HSE06": 0.86, "DD-r²SCAN": 1.2, "HISS": 1.03, "r²SCAN": 2.53}, "barrier_rests_on_an_extended_curve_in": "HSE06, DD-r²SCAN, HISS and r²SCAN", "barrier_on_the_curves_eV": {"HSE06": 0.01, "DD-r²SCAN": 0.0, "HISS": 0.01}, "Marcus's_barrier_eV": {"HSE06": 0.02, "DD-r²SCAN": 0.0, "HISS": 0.02, "r²SCAN": 0.01}, "absorbed_light_that_frees_the_carrier_eV": {"HSE06": 2.16, "DD-r²SCAN": 2.55, "HISS": 2.46}, "doubts_on_the_cross_section": "A value over 2.4e-14 cm² passes what s-wave scattering allows at 300 K, so it only shows that the capture is very fast.", "direct_multiphonon_cross_section_at_300_K_cm²": {"HSE06": 2.9e-13, "DD-r²SCAN": 4.8e-13, "HISS": 3e-13}, "its_range_among_the_hybrids_in_decades": 0.2, "in_HSE06": {"coupling_eV_per_u½Å": 0.043, "coupling_taken_at": "N_O–Sr_Hf(0)", "Sommerfeld_factor_at_300_K": 9.2, "coefficient_at_300_K_cm³_per_s": 2.5e-06, "cross_section_cm²": {"150 K": 6.1e-13, "450 K": 1.8e-13}, "its_activation_energy_near_300_K_eV": -0.03}}, "hole_capture": {"reaction": "N_O–Sr_Hf(0) + h⁺ → N_O–Sr_Hf(+1)", "centre": "neutral", "energy_released_eV": {"HSE06": 4.76, "DD-r²SCAN": 5.13, "HISS": 5.47, "r²SCAN": 1.94}, "barrier_on_the_curves_eV": {"HSE06": "over 2.5", "DD-r²SCAN": "over 2.5", "HISS": "over 2.5", "r²SCAN": 0.03}, "Marcus's_barrier_eV": {"HSE06": "over 2.5", "DD-r²SCAN": "over 2.5", "HISS": "over 2.5", "r²SCAN": 0.07}, "emitted_light_eV": {"HSE06": 3.46, "DD-r²SCAN": 3.78, "HISS": 4.03}, "its_width_at_0_K_eV": {"HSE06": 0.54, "DD-r²SCAN": 0.55, "HISS": 0.57}, "doubts_on_the_cross_section": "In HSE06 the capture releases over three times its relaxation energy, where one vibration gives far too little, and other routes usually take over.", "direct_multiphonon_cross_section_at_300_K_cm²": {"HSE06": "under 1e-24", "DD-r²SCAN": "under 1e-24", "HISS": "under 1e-24"}, "in_HSE06": {"coupling_eV_per_u½Å": 0.0053, "coupling_taken_at": "N_O–Sr_Hf(0)", "Sommerfeld_factor_at_300_K": 1.0}}, "agreement_between_methods": {"the_level_lies": {"in the gap's upper half": "HSE06, DD-r²SCAN and HISS", "in the gap's lower half": "r²SCAN"}, "the_lower_barrier_on_the_curves_is": {"the electron's": "HSE06, DD-r²SCAN and HISS", "the hole's": "r²SCAN"}, "the_electron's_capture_is": {"not inverted": "HSE06, HISS and r²SCAN", "inverted": "DD-r²SCAN"}, "the_hole's_capture_is": {"inverted": "HSE06, DD-r²SCAN and HISS", "not inverted": "r²SCAN"}, "range_of_λ_among_the_hybrids_as_percent_of_its_mean": 12}, "atoms_in_HSE06": {"orbital_that_takes_the_carrier": "By Löwdin's projections at x = 0.5 and one k-point, which can make like atoms differ, it has 37% on Zr1 (mostly d), 14% on Zr2 (mostly d), 10% on Hf1 (mostly d) and 6% on Sr1 (mostly d), and 4% on the half of the atoms that is furthest from the defect.", "bonds_and_near_distances_that_change_most_Å_from_+1_to_0": ["Zr1–O11 2.129 → 2.331", "Zr1–O2 2.275 → 2.474", "Zr3–O2 2.475 → 2.362", "Hf3–O9 2.322 → 2.219", "Hf2–N1 2.554 → 2.465", "Hf4–O10 2.167 → 2.087"], "columns": "atom | place at x = 0, in Å from the defect's middle | move to x = 1, in Å | moments at x = 0 and 1, in μB | Bader charges likewise", "nearest_atoms": ["N1 | 0.71 0.89 -0.36 | 0.10 0.05 -0.02 | 0.00 0.03 | -0.28 -0.31", "Sr1 | -0.01 -1.23 0.57 | -0.01 0.04 -0.04 | 0.00 0.10 | 1.60 1.57", "O1 | 1.87 0.05 -0.45 | 0.07 0.01 -0.04 | 0.00 0.01 | -0.93 -0.93", "O2 | 1.18 2.22 -0.67 | 0.10 0.07 0.03 | 0.00 0.03 | -0.98 -0.99", "Zr1 | -0.15 1.37 -2.31 | -0.15 -0.12 0.08 | 0.00 0.35 | 2.66 2.33", "O3 | -1.35 -2.49 1.89 | 0.01 0.01 -0.01 | 0.00 0.00 | -1.36 -1.36", "O4 | -1.40 2.44 -0.79 | 0.01 0.09 0.01 | 0.00 0.02 | -1.40 -1.42", "Hf1 | -2.60 1.44 0.58 | 0.04 -0.02 -0.04 | 0.00 0.11 | 2.74 2.68", "O5 | 0.83 -0.27 2.60 | 0.00 0.01 -0.03 | 0.00 0.00 | -1.33 -1.34", "O6 | -1.52 -2.46 -0.86 | -0.01 -0.04 0.02 | 0.00 0.02 | -1.37 -1.38", "O7 | 1.46 -2.75 1.85 | 0.01 0.01 -0.01 | 0.00 0.00 | -1.37 -1.37", "O8 | 1.36 -2.73 -0.85 | 0.00 0.00 -0.01 | 0.00 0.00 | -1.39 -1.39", "O9 | -3.16 -0.30 -0.25 | -0.11 -0.01 0.03 | 0.00 0.03 | -1.39 -1.41", "Hf2 | 2.98 1.46 0.65 | 0.00 0.02 0.01 | 0.00 0.00 | 2.76 2.76", "O10 | -1.87 0.34 -2.79 | -0.11 -0.01 -0.14 | 0.00 0.04 | -1.37 -1.39", "Zr2 | -2.78 -1.36 -2.08 | 0.02 0.04 0.06 | 0.00 0.14 | 2.73 2.67", "O11 | 1.45 2.35 -3.33 | 0.01 -0.01 0.02 | 0.00 0.01 | -1.39 -1.40", "Zr3 | 2.53 3.74 -2.07 | -0.01 -0.04 0.00 | 0.00 0.01 | 2.72 2.72", "Hf3 | -5.08 -1.34 0.52 | -0.01 0.00 0.00 | 0.00 0.01 | 2.78 2.78", "Hf4 | -2.47 1.38 -4.59 | -0.01 0.02 -0.05 | 0.00 0.01 | 2.78 2.77"]}, "curves_in_HSE06": {"columns": "x | Q in u½Å | the cell's energy in eV above its own minimum, of N_O–Sr_Hf(+1) | of N_O–Sr_Hf(0). Brackets mark a point that the curve leaves out, as one charge's electrons are changing their state there or before it, and a dash one that wasn't obtained.", "points": ["-1.43 | -4.53 | 2.619 | –", "-1.07 | -3.40 | 1.417 | –", "-0.72 | -2.29 | 0.615 | –", "-0.36 | -1.15 | 0.150 | (0.900)", "0.00 | 0.00 | 0.000 | (0.700)", "0.25 | 0.79 | 0.067 | 0.463", "0.50 | 1.58 | 0.263 | 0.219", "0.75 | 2.37 | 0.581 | 0.057", "1.00 | 3.17 | 1.019 | 0.000", "1.39 | 4.42 | 1.945 | 0.151", "1.78 | 5.65 | 3.136 | 0.609", "2.18 | 6.90 | 4.624 | 1.407", "2.59 | 8.20 | 6.459 | 2.607"]}, "host_crystal": {"primitive_cell_Å": ["0.0000 5.0511 0.0000", "-0.0077 0.0000 5.0781", "5.2654 0.0000 -0.0080"], "supercell_matrix": [[-2, 1, -1], [1, -2, -1], [-1, -2, 1]], "nearest_image_Å": 12.5, "means_over_directions_in_r²SCAN": {"optical_permittivity": 4.88, "static_permittivity": 23.6, "mean_longitudinal_optical_phonon_meV": 83}, "masses_of_one_band_and_valley_in_HSE06": {"electron": {"density_of_states": 1.8, "harmonic_mean": 1.8}, "hole": {"density_of_states": 2.5, "harmonic_mean": 1.7}}}, "notes_on_the_results": {"notes_with_values_in_HSE06_unless_they_name_another_method": ["In N_O–Sr_Hf(+1), N has left its site.", "At the other charge's structure N_O–Sr_Hf(+1) has a lower electronic state than the one whose values are given: by 0.09 eV in r²SCAN (net spin 0 μB).", "This N_O–Sr_Hf(0) lies 2.59 eV above the lowest that was found at that charge, and so is metastable. The level between the two charges' lowest states is at 2.17 eV from the valence band's edge.", "In N_O–Sr_Hf(0), N has left its site.", "In r²SCAN an atom ended over 0.25 Å from its start, so the values are for another structure than HSE06's.", "In r²SCAN the carrier changes its orbital on the defect between the minima. The curves keep to one orbital, so barriers beyond that change are less sure.", "In r²SCAN an atom moves by over 0.6 Å, so one straight vibration describes the change only roughly."]}, "run_times": ["HSE06 relaxation and search for lower electronic states in our DFT code, 4 runs (144 atoms): 29 to 41 s each on one H100.", "HSE06 in our DFT code: both charges' relaxations, the points of both curves, and the searches for lower electronic states (144 atoms): 219 s on one H100.", "HSE06 relaxation of the perfect supercell, and band edges in the primitive cell, in our DFT code (144 atoms): 24 s on one H200.", "HSE06 electron–phonon couplings with the band edges in our DFT code (144 atoms): 142 s on one H100.", "DD-r²SCAN in our DFT code: both charges' relaxations, the points of both curves, and the searches for lower electronic states (144 atoms): 266 s on one H100.", "DD-r²SCAN relaxation of the perfect supercell, and band edges in the primitive cell, in our DFT code (144 atoms): 24 s on one H200.", "HISS in our DFT code: both charges' relaxations, the points of both curves, and the searches for lower electronic states (144 atoms): 295 s on one H100.", "HISS relaxation of the perfect supercell, and band edges in the primitive cell, in our DFT code (144 atoms): 34 s on one H200.", "r²SCAN in our DFT code: both charges' relaxations, the points of both curves, and the searches for lower electronic states (144 atoms): 1,226 s on 32 vCPUs (Intel Xeon 6975P-C).", "r²SCAN relaxation of the perfect supercell, and band edges in the primitive cell, in our DFT code (144 atoms): 17 s on 32 vCPUs (AMD EPYC)."]}